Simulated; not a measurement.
{"formula": "Ba2YCu3O7", "space_group": "Pmmm", "property": "sound speeds, the Debye temperature, and rough estimates of the thermal conductivity", "method": {"name": "Christoffel's equation for sound, starting from the crystal as relaxed in BEEF-vdW", "program": "VASP 6.6.1", "run_in": "BEEF-vdW", "by_quantity": ["Debye temperature, longitudinal speed of sound, transverse speed of sound: BEEF-vdW, from the elastic constants"], "in_general": "The elastic constants, from strained cells in the ground state's own method, give the speeds and the Debye temperature. Cahill's model gives the conductivity of a glass, and Slack's formula a rough one for the crystal, with no scattering calculated and the anharmonicity guessed from Poisson's ratio. In our test on 51 measured crystals, with r²SCAN's elastic constants, Slack's was typically off by a factor of 2.6, either way. The ground state's own program gives the stresses. Our own scripts fit the elastic constants to them, and apply the published formulas."}, "structure": {"cell": {"a": 3.837, "b": 3.96, "c": 11.887}, "sites": [["Ba", "2q", 0, 0, 0.3194], ["Y", "1a", 0, 0, 0], ["Cu", "1h", 0.5, 0.5, 0.5], ["Cu", "2t", 0.5, 0.5, 0.1465], ["O", "1d", 0.5, 0, 0.5], ["O", "2r", 0, 0.5, 0.1183], ["O", "2s", 0.5, 0, 0.1218], ["O", "2t", 0.5, 0.5, 0.3409]], "relaxed_in": "BEEF-vdW", "starting_structure": "a measured one from the Crystallography Open Database"}, "values": {"longitudinal_sound_speed_of_a_polycrystal_in_km/s": 5.29, "shear_sound_speed_of_a_polycrystal_in_km/s": 2.91, "Debye_mean_of_the_sound_speeds_in_km/s": 3.21, "highest_sound_speed_in_any_direction_in_km/s": 6.2, "lowest_sound_speed_in_any_direction_in_km/s": 2.48, "acoustic_impedance_of_a_polycrystal_in_MRayl": 32.4, "Debye_temperature_from_the_elastic_constants_in_K": 397, "least_lattice_thermal_conductivity_at_300_K_by_Cahill's_model_in_W/(m_K)": 0.95, "lattice_thermal_conductivity_at_300_K_by_Slack's_formula_in_W/(m_K)": null}, "notes_on_the_results": {"notes": ["Sound, from the elastic constants by VASP's BEEF-vdW: in a polycrystal 5.29 km/s lengthwise and 2.91 in shear, from a bulk modulus of 102 GPa, a shear modulus of 52.0 GPa and a density of 6.12 g/cm³. Its acoustic impedance is 32.4 MRayl.", "The three waves' speeds in km/s are 5.73, 3.60 and 2.48 along a; 5.81, 3.60 and 2.76 along b; 4.59, 2.76 and 2.48 along c. Over all directions they range from 2.48 to 6.20.", "Debye temperature: 397 K, from a mean speed of 3.21 km/s, which is over the single crystal's directions and weights the slowest waves most.", "Cahill's model gives 0.95 W/(m K) at 300 K for the conductivity that its lattice would have as a glass, which is roughly the least that it could have.", "In BEEF-vdW it is a metal, whose electrons carry and scatter heat, so Slack's estimate is left out."]}, "run_times": {"this_calculation": ["The learned potential PET-OMat, finite-difference Hessian to precondition DFT's relaxation, 6 runs (13 atoms): 10 to 11 s each on 4 vCPUs (AMD EPYC), summing to 61 s.", "VASP, BEEF-vdW relaxation in a fixed cell for the elastic constants, 6 runs (13 atoms, 1,125 k-points): from 31 min (3 steps) to 78 min (4 steps) on 16 vCPUs, summing to 4.7 h.", "Together these used 75 vCPU-hours."]}}